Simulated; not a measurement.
{"molecule": "Nb(NMe2)", "what": "The cross section and rate for the ionisation of (dimethylamido)niobium by electrons, with its polarisability, in the gas", "formula": "C2H6NNb", "ligands": {"NMe2": "dimethylamido"}, "about": "Each species is calculated as one molecule in vacuum, in its lowest form found. Molecules are chosen to fill series, and some have never been made.", "series": ["The ions of M(NMe2), in the gas", "The ions of NbX, in the gas", "The ions of Nb(NMe2)ₙ, in the gas"], "method": {"structure": "The lowest form found of the neutral, a quintet, from starts that the learned potential OrbMol-v2 proposed. It was relaxed in ωB97X-D3(BJ), in PySCF.", "cross_section": "The binary-encounter-Bethe (BEB) model of Kim and Rudd (Phys. Rev. A 50, 3954), a formula with no fitted constant, on the binding and kinetic energies of Hartree–Fock orbitals from PySCF 2.15.1. Those are in def2-TZVP. The level with the largest share (96%) of the orbital that ωB97X-D3(BJ)'s ion lacks is moved to ωB97M-V's vertical ionisation energy, as is any that lies above that, and the others keep Hartree–Fock's energies, which are often too deep. The rates depend strongly on those levels, so they're rougher than the peak. It's the total over all the ions that a collision gives, but leaves out excitation followed by autoionisation. Orbitals of like energies are listed together. Atoms beyond Ne have that basis uncontracted, and SBKJC core potentials, after Huo and Kim (Chem. Phys. Lett. 319, 576). Ionisation from those cores is left out.", "on_G₀W₀'s_levels": "The same sum, on ωB97X-D3(BJ)'s orbitals in that basis, with their binding energies from PySCF's G₀W₀ (density-fitted, by analytic continuation), and with no level moved. Each estimates a band of the photoelectron spectrum, without spin–orbit coupling, though beyond about 20 eV a real band often breaks up into satellites. Levels that DFT puts deeper than 40 eV only keep DFT's energies, and are marked so. A level's make-up is Löwdin's, in the free atoms' orbitals. Each spin has levels of its own, which only roughly stand for the ion's multiplets.", "dipole_and_polarisability": "ωB97M-V without its VV10 term, in PySCF, with all electrons in x2c-TZVPPall and diffuse functions. The polarisability is the electronic part alone, from the dipole in small static fields."}, "checks_against_measurements": ["On 1 measured peak cross section of a transition metal's compound, BEB on Hartree–Fock's levels is off by 0.30 Å² (2.0%), but that is too few to judge. BEB on G₀W₀'s levels is off by 9.7%.", "The rates, and the cross sections away from the peak, aren't checked.", "On 23 measured first photoelectron bands of transition metals' compounds (mostly closed shells), G₀W₀ is off by a mean of 0.25 eV (2.6%) and at most 0.7 eV, which passes the limit of 5% that was set beforehand. Their deeper levels aren't checked.", "On 16 measured polarisabilities (of hydrides, halides, three metallocenes and OsO4), ωB97M-V is off by a mean of 0.31 Å³ (3.6%), which passes the limit of 6% that was set beforehand, as do its trends. It had no case like this one, so this counts as unchecked."], "vertical_ionisation_energy_eV": {"ωB97M-V": 6.13, "PBE0-D3(BJ)": 6.28, "r²SCAN-D4": 6.35, "B2GP-PLYP-D3(BJ)": 6.17, "CCSD(T)": 6.29}, "Hartree–Fock_orbitals_[binding_eV,kinetic_eV,electrons]": [[6.4, 12.2, 1, "moved to the ionisation energy"], [8.3, 43.5, 3], [8.9, 37.4, 1], [9.6, 41.0, 1], [12.3, 43.3, 2], [13.8, 33.8, 2], [14.6, 27.5, 2], [16.2, 34.0, 2], [16.6, 26.1, 2], [16.9, 28.9, 2], [22.2, 40.5, 2], [25.7, 36.9, 2], [31.6, 47.4, 2], [40.9, 46.3, 2], [42.7, 44.7, 1], [46.4, 44.4, 3], [71.3, 31.0, 1], [75.0, 30.3, 1], [305.8, 436.0, 4], [422.3, 601.9, 2]], "BEB_cross_section_Å²": {"8 eV": 0.702, "10 eV": 1.86, "12 eV": 3.1, "15 eV": 4.84, "20 eV": 7.69, "30 eV": 11.3, "50 eV": 13.9, "70 eV": 14.2, "100 eV": 13.6, "200 eV": 10.5, "500 eV": 6.12, "1000 eV": 3.69}, "its_peak": {"eV": 66, "Å²": 14.3}, "BEB_rate_coefficient_for_Maxwellian_electrons_m³_per_s": {"kT = 2 eV": {"value": 2.1e-15, "with_the_methods'_highest_and_lowest_ionisation_energies": [1.9e-15, 2.1e-15]}, "kT = 3 eV": {"value": 9.1e-15, "with_the_methods'_highest_and_lowest_ionisation_energies": [8.5e-15, 9.1e-15]}, "kT = 5 eV": {"value": 3.6e-14, "with_the_methods'_highest_and_lowest_ionisation_energies": [3.5e-14, 3.6e-14]}, "kT = 10 eV": {"value": 1.3e-13, "with_the_methods'_highest_and_lowest_ionisation_energies": [1.3e-13, 1.3e-13]}}, "on_G₀W₀'s_levels": {"G₀W₀_levels_[binding_eV,kinetic_eV,electrons,make-up]": [[6.5, 15.1, 1, "77% Nb 5s"], [6.5, 42.4, 3, "96% Nb 4d"], [8.6, 40.5, 2, "62% N 2p"], [11.3, 44.8, 2, "44% N 2p"], [13.0, 34.1, 2, "53% C 2p, 33% H 1s"], [13.8, 28.1, 2, "59% C 2p, 38% H 1s"], [15.0, 35.3, 2, "47% C 2p, 29% N 2p"], [15.4, 26.5, 2, "52% C 2p, 26% H 1s"], [15.6, 29.2, 2, "49% C 2p, 24% H 1s"], [19.8, 41.5, 2, "32% H 1s, 22% C 2p"], [22.8, 38.1, 2, "48% C 2s, 32% H 1s"], [27.1, 48.0, 2, "41% N 2s, 27% C 2s"], [37.1, 45.8, 2, "100% Nb 4p"], [38.3, 44.7, 1, "96% Nb 4p"], [40.5, 44.8, 3, "99% Nb 4p", "DFT's"], [63.6, 31.0, 1, "99% Nb 4s", "DFT's"], [65.4, 30.8, 1, "99% Nb 4s", "DFT's"], [279.9, 435.5, 4, "99% C 1s", "DFT's"], [391.5, 601.4, 2, "100% N 1s", "DFT's"]], "BEB_cross_section_Å²": {"8 eV": 1.12, "10 eV": 2.74, "12 eV": 4.24, "15 eV": 6.33, "20 eV": 9.69, "30 eV": 13.8, "50 eV": 16.5, "70 eV": 16.7, "100 eV": 15.8, "200 eV": 12.1, "500 eV": 6.97, "1000 eV": 4.19}, "its_peak": {"eV": 62, "Å²": 16.8}, "BEB_rate_coefficient_for_Maxwellian_electrons_m³_per_s": {"kT = 2 eV": 2.9e-15, "kT = 3 eV": 1.2e-14, "kT = 5 eV": 4.7e-14, "kT = 10 eV": 1.6e-13}, "agreement": "Its first level, at 6.45 eV, is 5% above ωB97M-V's vertical ionisation energy without its spin–orbit shift. Its peak is 18% above that on Hartree–Fock's levels, and its rate at kT = 3 eV is 36% above theirs."}, "in_ωB97M-V": {"dipole_moment_D": 0.01, "mean_polarisability_Å³": 19.4}, "atoms_in_ωB97X-D3(BJ)_Å": "Nb 0.000 0.000 0.000; C 0.793 -0.155 -2.893; N 0.250 0.654 -1.821; C -0.088 2.001 -2.235; H 1.716 0.281 -3.299; H 0.077 -0.260 -3.721; H 1.028 -1.158 -2.523; H 0.792 2.541 -2.609; H -0.492 2.564 -1.386; H -0.846 2.000 -3.030", "run_times": ["ωB97X-D3(BJ) relaxations of a neutral species, with its vibrations, and its single points in four functionals and with spin–orbit coupling, and its ions at that structure, its Hartree–Fock orbitals and its dipole in small fields, in PySCF (10 atoms): 1,317 s on 4 vCPUs (AMD EPYC).", "ωB97X-D3(BJ) single points of a neutral and its cation, with the neutral's Hartree–Fock orbitals and G0W0 levels, in PySCF (10 atoms): 69 s on 4 vCPUs (AMD EPYC)."]}